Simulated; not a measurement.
{"material": "amorphous Al₅₈Si₄₂ oxide", "nominal_atomic_percent": {"Al": 21.4, "O": 63.1, "Si": 15.5}, "how_its_cells_were_made": "The learned potential PET-MAD-S 1.6 cooled 6 melts of about 102 atoms (starting temperature 3700 to 4200 K) at 81 to 92 K/ps, with its pressure corrected to DFT's, to 45% of their starting temperature, and then to 300 K in a few ps. VASP, in r²SCAN+rVV10 without spin, then relaxed each glass's atoms and volume at 0 K. Springs kept the hot anions from pairing. So fast a quench leaves more disorder than a real glass has, and the composition may really crystallise or unmix.", "cell": "Number 5 of 6. One cell's values scatter about the glass's.", "atoms_in_the_cell": {"Al": 22, "O": 65, "Si": 16}, "structure": {"method": "A learned potential's quench, last relaxed in r²SCAN+rVV10 by our DFT code.", "cubic_cell_side_angstrom": 10.89, "positions_angstrom": {"Al": [[2.3, 1.54, 5.03], [1.02, 5.4, 3.22], [10.18, 0.01, 8.7], [7.27, 10.75, 1.44], [4.43, 0.28, 0.2], [0.5, 6.97, 0.4], [4.46, 9.85, 2.57], [2.97, 8.74, 10.68], [8.59, 6.42, 1.7], [6.2, 1.73, 9.89], [6.03, 7.12, 3.86], [6.01, 8.03, 1.32], [9.52, 9.15, 6.73], [2.53, 10.51, 8.64], [8.56, 3.92, 10.57], [7.2, 6.4, 9.85], [3.2, 3.16, 10.09], [2.65, 6.6, 6.5], [7.82, 1.02, 6.52], [0.96, 3.71, 0.84], [0.97, 2.42, 8.53], [6.29, 10.42, 4.53]], "O": [[2.16, 8.77, 8.91], [3.93, 10.7, 7.65], [6.22, 0.43, 0.19], [1.04, 2.45, 5.75], [6.19, 10.47, 2.79], [2.72, 9.16, 3.08], [2.66, 2.92, 1.05], [4.1, 4.64, 10.02], [0.98, 5.47, 1.11], [10.04, 1.91, 8.77], [0.03, 3.79, 7.43], [4.43, 1.85, 10.15], [2.27, 1.66, 3.35], [2.99, 8.05, 5.5], [5.99, 9.04, 7.52], [4.46, 3.21, 2.92], [4.56, 9.3, 0.77], [6.16, 0.29, 6.13], [5.75, 6.84, 10.86], [0.32, 9.79, 2.85], [2.71, 5.11, 3.58], [10.39, 0.89, 4.22], [8.07, 5.52, 0.26], [6.13, 6.61, 6.2], [1.3, 3.22, 10.06], [4.95, 4.16, 6.99], [9.85, 3.44, 0.83], [3.21, 7.04, 10.62], [2.4, 4.64, 6.37], [6.58, 8.65, 4.92], [0.27, 7.05, 9.61], [4.01, 0.7, 1.87], [4.35, 5.48, 1.58], [1.47, 8.47, 0.87], [8.69, 0.53, 2.13], [3.68, 2.21, 5.82], [7.51, 9.09, 0.81], [5.03, 8.13, 2.82], [8.97, 4.34, 8.95], [8.33, 7.96, 6.77], [0.51, 3.63, 2.66], [3.98, 6.49, 7.57], [9.54, 10.07, 10.19], [8.39, 2.63, 6.83], [2.98, 10.53, 10.33], [7.88, 0.66, 4.67], [5.3, 5.55, 4.0], [6.41, 0.76, 8.43], [7.2, 7.09, 2.47], [0.3, 5.02, 4.88], [8.15, 7.81, 9.59], [8.98, 10.78, 7.27], [0.85, 7.18, 3.09], [1.09, 0.59, 8.42], [9.69, 7.67, 0.88], [4.36, 10.25, 4.47], [2.79, 2.86, 8.2], [7.27, 2.86, 10.46], [9.44, 5.32, 2.71], [6.42, 5.67, 8.54], [8.87, 2.82, 3.36], [1.77, 10.55, 5.07], [1.11, 7.0, 7.14], [10.31, 9.28, 5.22], [10.71, 9.15, 8.01]], "Si": [[1.29, 8.56, 2.49], [0.18, 10.34, 4.35], [0.84, 7.91, 8.41], [8.94, 1.21, 3.54], [5.36, 5.7, 7.38], [4.3, 5.93, 0.05], [3.37, 2.16, 2.33], [9.79, 3.78, 2.46], [6.78, 8.07, 6.47], [9.4, 3.2, 7.94], [3.0, 9.4, 4.72], [0.84, 4.03, 5.97], [8.82, 8.72, 10.71], [5.52, 10.62, 7.54], [4.2, 4.85, 3.06], [3.53, 3.42, 6.84]]}}, "density": {"method": "The volume that VASP's r²SCAN+rVV10 gave after the learned potential's quench.", "known_error": "It was 4% from the measured density (root mean square) in 45 oxide glasses and dense films.", "g_per_cm3": 2.68}, "thermal_conductivity": {"method": "Calculated by the harmonic theory of Allen and Feldman, in r²SCAN+rVV10 without spin, by our plane-wave PAW DFT code. That relaxed the cell's atoms again at its volume, to 0.003 eV/Å, and found its force constants by perturbation theory, at 500 eV and Γ. They were interpolated to 4×4×4 wavevectors, with the long-ranged forces of the Born charges. A mode's diffusivity sums its couplings to the others by the heat flux, and we gave that sum's delta function a Gaussian's standard deviation of 1.5 meV, which is four spacings of the lower half of the modes. The modes have Bose–Einstein statistics, and the structure is frozen at every temperature. Anharmonicity, the long free paths of sound waves, any electrons' heat and a film's interfaces are left out.", "known_error": "It usually reads low, and it failed its check on films. For about 55 bulk oxide glasses at room temperature, it gave a median 0.8 of the measured value, and 0.65 to 1.1 for eight in ten. About a quarter of those were measured as diffusivities, which we multiplied by our own heat capacities. For 19 oxide and nitride films the median was 0.8 too, but that range was 0.5 to 1.6, and it predicted the changes between one laboratory's films no better than assuming none. In–Zn and In–Ga–Zn oxides read 0.45 to 0.75, and no oxide of Hf or Zr could be checked. Other temperatures are nearly unchecked, and the cold values can be much lower still, as Si₃N₄'s was at 100 K.", "at_300_k_w_per_m_k": 1.03, "along_x_y_and_z_at_300_k_w_per_m_k": [1.01, 1.02, 1.06], "by_temperature_w_per_m_k": {"100 K": 0.448, "150 K": 0.664, "200 K": 0.823, "250 K": 0.94, "300 K": 1.03, "400 K": 1.14, "500 K": 1.22, "600 K": 1.26}}, "dielectric_response": {"method": "Perturbation theory in r²SCAN+rVV10 by our DFT code, on a shifted 2×2×2 mesh, with the ions' part from the harmonic modes at Γ. One soft mode can dominate that part in a cell.", "known_error": "These weren't themselves checked against measurements. In 356 oxide cells both constants were a median 2% above those of a method in VASP, whose static constant erred by about 25% against measured oxides. That one was 1.6 to 1.8 times too high for five of nine films with much La or Zr, and only 0.4 to 0.6 of the four highest measured constants, those of Nb₂O₅, SrTa₂O₆, LaLuO₃ and a bismuth borate.", "electronic_dielectric_constant": 2.46, "static_dielectric_constant": 6.02, "mean_born_charges_e": {"Al": 2.74, "O": -1.69, "Si": 3.1}}, "run_times": ["r²SCAN+rVV10 relaxation, perturbation theory with a field and Allen–Feldman sums in our DFT code (103 atoms): 374 s on 16 vCPUs (AMD EPYC)."]}